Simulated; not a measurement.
{"formula": "Na2Zn2Si2O7", "space_group": "Ama2", "property": "surface energy and band edges", "of": {"face": "(1 0 0)", "termination": "half a plane of Na, with O at 0.85 Å beneath it as cut"}, "method": {"name": "r²SCAN on a slab, with HSE06 for the band edges that are marked so", "program": "dft", "known_error": "In our tests on ten faces, ionisation energies were on average 0.4 eV off in HSE06 and 0.8 in r²SCAN, and up to 1.1 and 1.7 too low (MgO), and seven faces' affinities 0.3 and 0.4 eV off on average, and up to 0.9 and 1.2; the surface energy is untested."}, "notes": ["The band edges are the crystal's own, and leave out the face's states in the gap.", "The cut leaves half of one plane on each side, and a face that ends in a whole plane can have very different values.", "The cut breaks 17.1 Na–O (2.32 to 2.87 Å) and 8.5 Zn–O (2.06 Å) bonds per nm², for the two new faces together.", "The slab is bare and stoichiometric. A learned potential (PET-OMat) chose its cut and starting positions, from which r²SCAN relaxed it, with its middle held. A reconstruction may have been missed.", "The remaining notes are on the crystal's structure and ground state.", "The gap in r²SCAN is typically 20 to 30% too narrow, by our tests."], "values": {"surface_energy_J_per_m2": 0.71, "ionisation_energy_eV": 6.0, "electron_affinity_eV": 1.94, "ionisation_energy_hse06_eV": 6.85, "electron_affinity_hse06_eV": 1.54, "gap_at_face_eV": 3.75, "filled_surface_states_above_valence_top_eV": 0.31, "tensile_surface_stress_averaged_over_directions_N_per_m": -0.3, "outer_atoms_move_out_from_slab_middle_A": {"Na": -0.36}}, "structure": {"cell": {"a": 13.634, "b": 9.2, "c": 5.089}, "sites": [["Na", "4a", 0, 0, 0], ["Na", "4b", 0.25, 0.0361, 0.0139], ["Zn", "8c", 0.0801, 0.2141, 0.5474], ["Si", "8c", 0.1403, 0.3787, 0.0407], ["O", "4b", 0.25, 0.312, 0.1173], ["O", "8c", 0.0625, 0.2636, 0.1735], ["O", "8c", 0.1271, 0.3875, 0.7266], ["O", "8c", 0.1285, 0.036, 0.6785]], "relaxed_in": "r²SCAN", "starting_structure": "a calculated one from the Materials Project", "slab": {"atoms": 104, "thickness_A": 27.3, "surface_cell": {"a": 5.09, "b": 9.2, "gamma": 90.0}}}, "ground_state": {"method": "r²SCAN", "program": "dft", "energy_above_hull_meV_per_atom": 0, "magnetic_order": "none"}, "run_times": {"this_property": ["The learned potential PET-OMat, first guess at the structure, which DFT may not use (26 atoms): 14 s on 4 vCPUs (AMD EPYC).", "The learned potential PET-OMat, screening and relaxations of candidate slabs, 4 runs: from 5.0 min (at most 128 atoms, 1 face) to 14 min (at most 128 atoms, 11 faces) on 16 vCPUs (AMD EPYC), summing to 32 min.", "r²SCAN relaxation in a fixed cell, 5 runs (8 k-points, cell with vacuum): from 17 s (52 atoms, 5 steps) to 2.0 min (78 atoms, 15 steps) on 16 vCPUs (AMD EPYC), summing to 5.8 min.", "r²SCAN single point, 7 runs: from 17 s (52 atoms, 24 k-points) to 90 s (130 atoms, 8 k-points, cell with vacuum) on 16 vCPUs (AMD EPYC), summing to 5.1 min.", "r²SCAN single point, 3 runs: from 22 s (26 atoms, 48 k-points) to 30 s (52 atoms, 6 k-points, cell with vacuum) on 4 vCPUs (AMD EPYC), summing to 77 s.", "r²SCAN single point with band energies, 2 runs (cell with vacuum): 1.7 min (104 atoms, 12 k-points, bands at 18 k-points) and 2.8 min (130 atoms, 8 k-points, bands at 22 k-points) on 16 vCPUs (AMD EPYC).", "r²SCAN single point with band energies, 2 runs (26 atoms, bands at 1 k-point): 12 s (24 k-points) and 12 s (32 k-points) on 4 vCPUs (AMD EPYC).", "HSE06 single point with band energies (26 atoms, 24 k-points, bands at 1 k-point): 22 s on 16 vCPUs (AMD EPYC).", "HSE06 single point (52 atoms, 6 k-points, cell with vacuum): 65 s on 16 vCPUs (AMD EPYC).", "Together these used 13 vCPU-hours.", "These runs were for 3 cuts of its faces together."]}}